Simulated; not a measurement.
{"material": "amorphous Zn₇₁Hf₂₉ oxide", "family": "amorphous oxide semiconductors", "design": {"base": "Zn", "second": "Hf", "second_percent": 29, "third": null, "third_percent": 0, "fourth": null, "fourth_percent": 0}, "nominal_atomic_percent": {"Hf": 12.66, "O": 56.33, "Zn": 31.0}, "method": "One cell of this glass, which learned potentials quenched from the melt and DFT then relaxed. One cell's values scatter about the glass's. Springs kept the hot anions from pairing. So fast a quench leaves more disorder than a real glass has, and the composition may really crystallise or unmix. VASP then calculated the cells in r²SCAN+rVV10 at one k-point, without spin. A cell counts as relaxed if no force is over 0.15 eV/Å. A learned potential proposes how the ions follow a strain or a field, and directions in which it slides are pinned. That can leave one cell's modulus a fifth too high. The moduli are Voigt's averages, an upper bound. Neighbours are counted within 1.32 times the cation's usual distance to its three nearest anions, and their means are over the cations. The mean bond length averages each kind of bond's median. The formation energy is from the elements' crystals and molecules, whose runs had their own cutoff and k-meshes, with no correction. The electrons' responses are plain r²SCAN's. ε∞ is from our DFT code, by perturbation theory on a 3×3×3 mesh, with the cells as VASP had relaxed them. The ions' part of κ is VASP's, with Born charges from a finite field at one k-point. The spectrum is VASP's, of independent electrons on a 3×3×3 mesh, with the empty bands raised by HSE06's shift. Tauc's line is fitted where α is 30,000 to 200,000 per cm, and no gap is given where it ends well below the cells' lowest transitions. The index is at 633 nm, from our DFT code's ε∞, with that spectrum's dispersion.", "check_against_measurements": {"summary": "Against measurements on dense films and bulk glasses of oxides and oxynitrides, this method's mean error, and its root-mean-square error in a change, were: density 1% low and 5% (45 cases); Young's modulus 18% low and 21% (29 cases); index 1% high and 3% (34 cases); dielectric constant κ 3% low and 37% (76 cases); Tauc gap 13% low and 23% (31 cases, and 1 with no value). Over amorphous materials of all sorts, they were 1% high and 2% for 50 bond lengths, and 1% high and 13% for 53 coordination numbers. No formation energy or thermal conductivity was compared. Those cases had ε∞ from VASP's finite field at one k-point, so the index and κ with our DFT code's ε∞ haven't been compared with measurements.", "properties": {"density": {"bar": "met", "least_change_taken_as_resolved": "12%"}, "Young's modulus": {"bar": "missed, with an error in a change of 21% (23% among films), against a bar of 11% and 64% for predicting no change", "least_change_taken_as_resolved": "26%"}, "refractive index": {"bar": "missed, with an error in a change of 4.1% among films, against a bar of 3.5% and 19% for predicting no change", "least_change_taken_as_resolved": "7%"}, "dielectric constant κ": {"bar": "missed, with an error in a change of 37% (45% among films), against a bar of 15% and 90% for predicting no change", "least_change_taken_as_resolved": "57%"}, "mean bond length": {"bar": "missed, with an error in a change of 2.7% among films, against a bar of 2% and 22% for predicting no change", "least_change_taken_as_resolved": "4%"}, "mean coordination number": {"bar": "missed, with an error in a change of 13% (15% among films), against a bar of 10% and 69% for predicting no change", "least_change_taken_as_resolved": "17%"}}}, "atoms_in_the_cell": {"Hf": 13, "O": 58, "Zn": 32}, "density_g_per_cm3": 6.89, "youngs_modulus_gpa": 98.455, "mean_coordination": 4.622, "mean_bond_length_angstrom": 2.022, "formation_energy_ev_per_atom": -2.326, "static_dielectric_constant": 15.136, "refractive_index": 2.056, "bulk_modulus_gpa": 94.634, "shear_modulus_gpa": 37.108, "electronic_dielectric_constant": 4.082, "hse06_gap_between_levels_at_gamma_ev": 3.394, "failures": [], "structure_from_the_learned_potential": {"cubic_cell_side_angstrom": 10.935, "positions_angstrom": {"Hf": [[5.153, 2.409, 0.899], [4.982, 10.131, 4.843], [2.938, 9.919, 0.612], [8.971, 5.924, 5.13], [10.164, 9.556, 10.929], [2.989, 3.387, 6.136], [6.279, 8.428, 1.452], [4.841, 4.734, 9.345], [4.478, 0.969, 8.493], [6.882, 5.169, 1.773], [1.569, 4.505, 8.841], [10.496, 0.642, 3.191], [2.947, 1.703, 3.08]], "O": [[6.497, 3.979, 8.285], [4.812, 10.53, 6.961], [7.066, 6.082, 6.087], [3.473, 4.512, 7.87], [3.029, 5.037, 10.311], [6.905, 1.538, 0.326], [6.371, 3.191, 2.518], [9.25, 0.374, 10.382], [8.705, 6.184, 9.147], [3.306, 1.78, 7.168], [2.54, 8.708, 2.251], [2.028, 2.795, 4.442], [5.368, 6.777, 2.486], [0.253, 4.936, 10.493], [3.562, 3.253, 1.969], [7.3, 2.779, 5.365], [10.207, 1.541, 5.116], [10.891, 10.012, 4.487], [9.082, 0.048, 7.189], [3.32, 10.799, 9.585], [2.242, 8.053, 10.481], [7.74, 8.378, 3.063], [7.558, 5.574, 3.636], [9.916, 10.049, 2.014], [3.015, 9.606, 5.066], [1.186, 5.476, 2.048], [9.476, 4.684, 6.661], [6.975, 10.671, 5.28], [1.137, 10.631, 7.656], [9.816, 4.147, 4.08], [8.739, 4.615, 1.247], [8.399, 1.084, 3.043], [4.731, 3.983, 5.358], [5.396, 6.659, 8.922], [4.665, 2.529, 9.822], [5.668, 4.362, 0.282], [4.732, 8.905, 0.208], [2.799, 6.557, 4.52], [10.355, 8.792, 9.066], [3.933, 0.748, 1.307], [4.468, 1.124, 4.218], [7.268, 8.715, 8.135], [1.032, 10.448, 10.917], [1.086, 2.539, 9.483], [9.469, 7.51, 6.336], [7.731, 9.196, 0.177], [10.257, 7.598, 0.771], [10.285, 6.824, 3.824], [3.06, 8.244, 7.752], [1.165, 3.852, 6.896], [7.081, 6.756, 0.548], [0.989, 6.32, 8.278], [5.559, 9.713, 2.954], [6.562, 0.745, 8.679], [5.29, 8.106, 5.492], [1.531, 0.412, 2.694], [9.019, 2.912, 9.338], [10.42, 2.318, 1.643]], "Zn": [[10.929, 10.899, 6.196], [6.835, 10.343, 7.224], [3.354, 7.564, 6.008], [8.224, 3.089, 3.633], [2.558, 4.567, 1.129], [8.68, 1.543, 1.077], [5.64, 2.674, 4.277], [6.183, 7.394, 7.169], [1.275, 8.234, 8.692], [10.593, 3.033, 10.704], [2.816, 10.071, 6.988], [1.629, 9.515, 3.737], [9.625, 8.138, 2.631], [7.071, 2.514, 9.489], [7.584, 10.278, 3.415], [10.131, 6.443, 7.795], [9.185, 8.964, 7.528], [1.432, 0.679, 9.31], [7.25, 10.734, 10.208], [1.115, 6.361, 3.812], [8.452, 4.474, 8.28], [1.099, 6.744, 0.428], [9.458, 5.931, 10.904], [3.655, 7.358, 2.991], [7.34, 7.494, 9.683], [6.412, 7.087, 4.257], [8.309, 1.183, 5.687], [9.445, 1.191, 8.64], [3.968, 7.865, 9.516], [10.721, 3.354, 5.668], [6.38, 4.297, 6.311], [10.459, 4.336, 2.253]]}}, "structure_relaxed_by_dft": {"cubic_cell_side_angstrom": 10.878, "positions_angstrom": {"Hf": [[5.124, 2.394, 0.87], [4.984, 10.059, 4.801], [2.9, 9.838, 0.652], [8.94, 5.925, 5.155], [10.04, 9.489, 0.004], [2.955, 3.365, 6.053], [6.282, 8.396, 1.455], [4.791, 4.711, 9.272], [4.415, 0.963, 8.446], [6.833, 5.124, 1.777], [1.497, 4.537, 8.717], [10.472, 0.668, 3.173], [2.928, 1.653, 3.032]], "O": [[6.413, 3.95, 8.215], [4.78, 10.515, 6.883], [7.034, 6.072, 6.073], [3.428, 4.509, 7.781], [2.955, 4.957, 10.216], [6.858, 1.512, 0.315], [6.328, 3.16, 2.495], [9.226, 0.406, 10.302], [8.62, 6.181, 9.125], [3.21, 1.76, 7.13], [2.526, 8.547, 2.235], [1.964, 2.743, 4.376], [5.375, 6.724, 2.452], [0.234, 4.933, 10.379], [3.549, 3.234, 1.968], [7.262, 2.76, 5.344], [10.188, 1.513, 5.096], [10.814, 9.935, 4.457], [9.102, 0.174, 7.26], [3.295, 10.709, 9.56], [2.242, 8.02, 10.409], [7.711, 8.325, 3.09], [7.541, 5.506, 3.637], [9.83, 10.017, 2.022], [3.016, 9.491, 4.983], [1.183, 5.451, 2.033], [9.439, 4.684, 6.661], [6.981, 10.62, 5.252], [1.134, 10.377, 7.634], [9.782, 4.153, 4.078], [8.699, 4.523, 1.255], [8.391, 1.128, 3.014], [4.698, 3.957, 5.291], [5.395, 6.633, 8.899], [4.573, 2.523, 9.759], [5.607, 4.367, 0.275], [4.722, 8.856, 0.223], [2.828, 6.369, 4.543], [10.255, 8.659, 9.046], [3.91, 0.737, 1.296], [4.404, 1.097, 4.227], [7.193, 8.735, 8.126], [1.002, 10.342, 0.009], [0.723, 2.37, 9.204], [9.385, 7.553, 6.328], [7.73, 9.159, 0.173], [10.203, 7.553, 0.819], [10.277, 6.803, 3.867], [3.121, 8.199, 7.694], [1.152, 3.889, 6.799], [7.138, 6.718, 0.583], [1.014, 6.346, 8.162], [5.575, 9.716, 2.902], [6.473, 0.765, 8.614], [5.275, 8.059, 5.441], [1.548, 0.317, 2.629], [8.903, 2.982, 9.351], [10.446, 2.303, 1.643]], "Zn": [[10.865, 10.785, 6.179], [6.791, 10.345, 7.175], [3.351, 7.447, 5.986], [8.186, 3.101, 3.614], [2.537, 4.527, 1.111], [8.647, 1.535, 1.052], [5.614, 2.616, 4.247], [6.153, 7.392, 7.139], [1.3, 8.296, 8.609], [10.461, 3.095, 10.678], [2.833, 10.009, 6.875], [1.586, 9.377, 3.702], [9.618, 8.122, 2.691], [7.047, 2.481, 9.404], [7.604, 10.249, 3.393], [10.048, 6.565, 7.862], [9.104, 9.033, 7.509], [1.432, 0.579, 9.275], [7.266, 10.696, 10.091], [1.133, 6.237, 3.846], [8.364, 4.493, 8.24], [1.096, 6.731, 0.421], [9.338, 5.937, 0.022], [3.635, 7.186, 2.988], [7.251, 7.465, 9.641], [6.417, 7.041, 4.24], [8.303, 1.211, 5.739], [9.78, 1.381, 8.648], [3.976, 7.859, 9.47], [10.649, 3.334, 5.635], [6.332, 4.286, 6.255], [10.424, 4.315, 2.267]]}}, "run_times": ["r²SCAN response to a field in our DFT code, 4 runs (101 to 103 atoms): 34 to 35 s each on one H100."]}